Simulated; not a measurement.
{"fragment": "SiHF3", "formula": "SiHF3", "face": "Ti₅Si₃(0001)", "about": "Part of a network of reactions for the thermal atomic layer deposition of Ti5Si3 on itself. The slab was cut from the crystal at rev-vdW-DF2's lattice (a = 7.444, c = 5.105 Å), and is 7.7 Å thick, with its lowest 53% of atoms held and Si and Ti outermost. In rev-vdW-DF2 it had the lowest surface energy of 13 endings of 3 low-index faces that aren't polar, each in its smallest cell, at chemical potentials midway between those of the film's equilibria with its two neighbouring solids. It's a magnet in rev-vdW-DF2, with up to 0.3 μB on an atom, and the learned potentials that proposed its structures take no spin. In rev-vdW-DF2's tests of this slab with Cl, CO and an adatom, a finer k-mesh than the energies' moved an energy of adsorption by up to 0.005 eV (0.2%), and more held layers by 0.08 eV (3.8%), where the percentages are of those energies' mean size. The moments lie in the slab's held underside, and the calculated crystal has none. They vary by a few μB a cell with the method and the k-mesh, at little cost in energy. r²SCAN+rVV10 would make the clean slab a stronger magnet, and 10 meV an atom lower than without spin, but that state isn't used.", "method": "Plane-wave PAW DFT. rev-vdW-DF2 made the structures and vibrations, from starts that learned potentials proposed, and r²SCAN+rVV10, optB88-vdW and RPBE are single points on those structures. optB88-vdW is close kin to rev-vdW-DF2, so their agreement shows little, and RPBE has no dispersion, so it binds large fragments too weakly. A star marks what is adsorbed. Each fragment is alone in its cell on a clean face, where a film that grows is crowded and rough. Energies are electronic, with no zero-point energy unless they say so. The slab is Ti54Si36, with its lowest 48 atoms held, in a cell of 1.44 nm² by 25 Å, with a dipole correction. Its k-mesh is 2×2 shifted for structures and 3×3 shifted for energies, which are extrapolated from a Gaussian smearing of 0.2 eV. Each energy had a search for lower electronic states. rev-vdW-DF2's also tested for a magnet, and the other methods have spin only where it found one. Free molecules and solids were relaxed in rev-vdW-DF2 too, in cells and meshes of their own, and each method has one cutoff for them and the slab. Atoms count as bonded within 1.22 times the sum of their covalent radii plus 0.1 Å, and hollows of different stacking aren't told apart. Wavenumbers are with the slab held still, so by the reduced mass the stretch of a bond to one of its atoms is too low, by up to about half where that atom is much the lighter.", "search": "The learned potential PET-MAD relaxed 112 starts, which were made by bringing the free molecule down onto the face, and as that could put its centre on the slab, 48 more that were docked. It then tried 64 changes to the lowest. Another learned potential relaxed 144 more starts. DFT relaxed 2 of the proposed structures.", "known_errors": ["Against 9 binding energies of H, O and small molecules on Ru, Rh and Ir, derived from measurements, the mean absolute error was 0.33 eV (29% of the mean size) in rev-vdW-DF2, 0.49 (43%) in r²SCAN+rVV10, 0.33 (29%) in optB88-vdW and 0.29 (25%) in RPBE. In rev-vdW-DF2, all of them were too strong. RPBE's error is mostly that of NH₃ and two alkanes, which it binds too weakly or not at all. In rev-vdW-DF2, 7 differences between them of over 0.2 eV (0.61 on average) were 25% off, and 100% had the right sign. So rev-vdW-DF2 missed our pass mark (0.2 eV and 25%, with differences under 50% off and 85% right in sign). Trends between faces are barely tested. No measured case had a halogen, a precursor or a large ligand, or was on Mo or a compound.", "A random 75 early fragments were searched again, about three times as hard and from another seed. In rev-vdW-DF2 that found a state over 0.1 eV lower (3% of a mean formation energy) in 6 of them, by at most 0.8 eV. The larger ones among them had had about 50 to 65 starts on PET-MAD, where later ones have 112."], "first_starts_that_became_something_else_on_PET-MAD": {"SiF3* + H*": 15}, "adsorption_energy_eV": {"reaction": "SiHF3(g) → SiHF3*", "rev-vdW-DF2": -1.89, "r²SCAN+rVV10": -2.1, "optB88-vdW": -1.85, "RPBE": -1.04, "range": "1.06 eV, 62% of their mean size (0.25 eV without RPBE)", "signs": "agree"}, "formation_energy_eV": {"reaction": "3 HF(g) + SiH4(g) → SiHF3* + 3 H2(g)", "rev-vdW-DF2": -5.8, "r²SCAN+rVV10": -6.26, "optB88-vdW": -5.92, "RPBE": -4.56, "range": "1.70 eV, 30% of their mean size (0.46 eV without RPBE)", "signs": "agree"}, "desorption": {"about": "Whole, by detailed balance with an ideal gas, assuming that every collision sticks with no barrier, on 15 sites a nm². It may react sooner. The adsorbate's atoms vibrate harmonically on a rigid slab, with imaginary modes and those under 50 cm⁻¹ raised to that, which understates the entropy of what is loosely bound.", "°C": [200, 300, 400], "rev-vdW-DF2_zero_point_change_on_adsorbing_eV": -0.02, "free_energy_of_adsorption_at_10_Pa_eV": {"rev-vdW-DF2": [-0.62, -0.35, -0.1], "r²SCAN+rVV10": [-0.83, -0.56, -0.31], "optB88-vdW": [-0.58, -0.32, -0.06], "RPBE": [0.23, 0.5, 0.75]}, "log10_rate_constant_per_s": {"rev-vdW-DF2": [-2.6, 0.8, 3.1], "r²SCAN+rVV10": [-4.9, -1.1, 1.6], "optB88-vdW": [-2.2, 1.1, 3.4], "RPBE": [6.4, 8.3, 9.5], "range": [11.3, 9.4, 7.9], "range_without_RPBE": [2.7, 2.2, 1.8]}}, "in_rev-vdW-DF2": {"bonded": "F to 1 Ti (×2); Si to 3 Ti; H to 1 Ti", "bonds_to_the_slab_Å": {"F1–Ti(s)": [2.08], "Si2–Ti(s)": [2.5, 2.69, 2.88], "H3–Ti(s)": [1.83], "F4–Ti(s)": [2.18]}, "own_bonds_Å": {"F1–Si2": 1.76, "Si2–H3": 1.67, "Si2–F4": 1.71, "Si2–F5": 1.61}, "bader_charge_e": -1.12, "bader_charges_e": {"F1": -0.84, "Si2": 1.98, "H3": -0.57, "F4": -0.85, "F5": -0.84}, "work_function_eV": {"clean": 4.54, "with_it": 5.02}, "d_band_centre_of_the_bonded_atoms_when_clean_eV": 0.95, "moment_of_the_cell_μB": {"clean": 2.07, "with_it": 2.41}, "largest_move_of_a_slab_atom_Å": 0.17, "wavenumbers_cm-1": "75 117 137 189 223 235 268 340 428 474 523 602 843 1297 1457", "poses_and_their_eV_above_it_on_the_structures_mesh": [["F to 1 Ti (×2); Si to 3 Ti; H to 1 Ti", 0.0], ["F to 1 Ti (×3); Si to 3 Ti", 0.4]], "structure_Å": "F1 0.00 0.00 1.98; Si2 0.52 1.68 1.86; H3 1.58 2.93 1.59; F4 -1.01 2.40 2.09; F5 1.05 1.67 3.38; Ti(s) 0.17 -0.16 -0.08; Ti(s) -1.44 2.60 -0.03; Ti(s) 1.68 2.53 -0.19"}, "doubts": ["Some of these results are doubtful; see the notes after them."], "notes_on_the_results": {"doubts": ["It has no spin in r²SCAN+rVV10, which would make the slab a stronger magnet. Its energy includes rev-vdW-DF2's change with spin less the clean slab's, of -0.01 eV.", "It had the program's warning on its electronic state: unconfirmed state."]}, "run_times": ["a search for a fragment's poses with the learned potential PET-MAD (95 atoms): 787 s on 16 vCPUs (Intel Xeon).", "relaxations with a learned potential, and not DFT (95 atoms): 13 s on one shared H100.", "rev-vdW-DF2 relaxation of a slab, 3 runs (90 to 95 atoms): 360 to 1,311 s each on 16 vCPUs (AMD EPYC, Intel Xeon).", "rev-vdW-DF2 single point on a slab, with a search for lower electronic states, 5 runs (90 to 95 atoms): 38 to 9,352 s each on 16 vCPUs (AMD EPYC, Intel Xeon).", "r²SCAN+rVV10 single point on a slab, with a search for lower electronic states, 2 runs (90 to 95 atoms): 334 to 368 s each on 16 vCPUs (Intel Xeon).", "optB88-vdW single point on a slab, with a search for lower electronic states, 2 runs (90 to 95 atoms): 889 to 1,551 s each on 16 vCPUs (AMD EPYC).", "RPBE single point on a slab, with a search for lower electronic states, 2 runs (90 to 95 atoms): 617 to 1,175 s each on 16 vCPUs (AMD EPYC).", "rev-vdW-DF2 force constants of an adsorbate by finite differences in the DFT code (95 atoms): 1,116 s on 16 vCPUs (AMD EPYC)."]}